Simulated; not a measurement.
{"formula": "GeO2", "space_group": "P3_121", "property": "relaxed structure and ground state", "method": {"name": "r²SCAN+rVV10", "program": "dft", "in_general": "The crystal is relaxed with density functional theory in a plane-wave PAW code, using r²SCAN+rVV10, with spin. That is r²SCAN, a meta-GGA functional, with the nonlocal rVV10 term for dispersion forces. DFT starts from a learned potential's guess (PET-MAD or PET-OMat) where that lies near the starting structure, and from the starting structure too where the guess goes far. A few collinear magnetic orders are tried wherever a moment survives, and the relaxation keeps the starting symmetry unless such an order lowers it. All this is at 0 K, for perfectly ordered crystals, without zero-point energy, spin–orbit coupling or a Hubbard U."}, "values": {"volume_Å3_per_atom": 13.18, "density_g_per_cm3": 4.39, "formation_energy_eV_per_atom": -1.801, "cohesive_energy_eV_per_atom": 5.05, "band_gap_eV": 4.19, "least_direct_gap_eV": 4.24, "magnetic_order": "none"}, "structure": {"cell": {"a": 4.924, "c": 5.65}, "sites": [["Ge", "3a", 0.4471, 0, "1/3"], ["O", "6c", 0.0835, 0.6915, 0.4202]], "relaxed_in": "r²SCAN+rVV10", "starting_structure": "a measured one from the Crystallography Open Database", "before_relaxation": {"space_group": "P3_121", "cell": {"a": 4.989, "c": 5.653}, "sites": [["Ge", "3a", 0.4512, 0, "1/3"], ["O", "6c", 0.0952, 0.6978, 0.4238]]}}, "measured": ["Measured at 298 K: a = 4.989 Å and c = 5.653 Å (Lignie et al., Journal of Applied Crystallography, 2012; COD 2300365). The relaxed volume is 2.6% smaller. In the measured cell, the relaxed fractional coordinates put every atom within 0.06 Å of its measured place."], "notes_on_the_results": {"notes": ["Relaxed GeO₂: space group P3_121, 9 atoms in the primitive cell, 13.18 Å³ per atom, 4.39 g/cm³", "Neighbours: Ge has 4 O (2 at 1.74 and 2 at 1.75 Å) [GeO₄ tetrahedron, angles 105 to 114°]. O has 2 Ge at 1.74 and 1.75 Å (128° apart). The shortest Ge–Ge distance is 3.13 Å.", "Formation energy: −1.801 eV per atom, from Ge (space group Fd-3m) and O₂ molecules.", "Magnetism: no moments survive from a start with parallel spins.", "Band gap (r²SCAN+rVV10): 4.19 eV, indirect, from a point near k = (0.39, 0, 0.11) to Γ. The least direct gap is 4.24 eV, at Γ. Here k is in the reciprocal axes of the conventional cell."]}, "run_times": {"this_calculation": ["r²SCAN+rVV10 single point, 2 runs (9 atoms): 8 s (100 k-points, spin-polarised) and 8 s (448 k-points) on 4 vCPUs (AMD EPYC).", "r²SCAN+rVV10 relaxation (9 atoms, 100 k-points, 6 steps): 11 s on 4 vCPUs (AMD EPYC).", "r²SCAN+rVV10 single point with band energies, 2 runs (9 atoms, 100 k-points): 7 s (bands at 38 k-points) and 8 s (bands at 75 k-points) on 4 vCPUs (AMD EPYC).", "Together these used 2.8 vCPU-minutes."]}}